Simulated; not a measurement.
{"formula": "Cu2SnO3", "space_group": "Imm2", "property": "band gap", "method": {"name": "HSE06, without phonons or spin–orbit coupling, but for the values that name the coupling", "program": "dft", "known_error": "In our tests HSE06 closed several narrow gaps, of up to 0.3 eV, and an optical one of 0.75 eV. A zero can also be false where the real crystal has a lower symmetry."}, "notes": ["The calculation keeps the crystal's symmetry, so it could miss a gap that needs orbitals or charges to order, or atoms to pair.", "The remaining notes are on the crystal's structure and ground state.", "r²SCAN puts Cu's and Ag's filled d levels too high, so such a compound's gap is typically 0.8 to 1.5 eV too narrow, and can close."], "caution": "The crystal's structure or ground state is in some doubt; see the notes after the results.", "structure": {"cell": {"a": 3.398, "b": 11.093, "c": 4.128}, "sites": [["Cu", "4d", 0, 0.2908, 0], ["Sn", "2a", 0, 0, 0.0141], ["O", "2b", 0, 0.5, 0.2587], ["O", "4d", 0, 0.1489, 0.2837]], "relaxed_in": "r²SCAN", "starting_structure": "a guess, made by putting other elements into a known structure and scaling its cell"}, "values": {"band_gap_eV": 0.0, "band_gap_with_spin_orbit_eV": 0.0}, "ground_state": {"method": "r²SCAN", "program": "dft", "energy_above_hull_meV_per_atom": 345, "band_gap_eV": 0.0, "band_gap_with_spin_orbit_eV": 0.0, "magnetic_order": "none"}, "notes_on_the_results": {"notes": ["The valence and conduction bands overlap, by at least 0.06 eV.", "When HSE06 is made self-consistent with spin–orbit coupling, any gap is still under 0.05 eV.", "The remaining notes are on the crystal's structure and ground state.", "The crystal's relaxation moved far from the starting structure.", "Another structure of this formula, one built by analogy in space group P6_322, lies 225 meV per atom below the crystal."]}, "run_times": {"this_property": ["HSE06 single point with band energies (6 atoms, 243 k-points, bands at 5 k-points): 73 s on 16 vCPUs (AMD EPYC).", "HSE06 single point (6 atoms, 243 k-points): 30 s on 16 vCPUs (AMD EPYC).", "HSE06+SOC single point with band energies (6 atoms, 243 k-points, bands at 1 k-point): 3.4 min on 16 vCPUs (AMD EPYC).", "Together these used 82 vCPU-minutes."]}}